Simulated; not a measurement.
{"material": "amorphous SiO₂/largely crystalline HfO₂ with an oxide layer of 50% Ge and 50% Lu, at 10.9×10¹⁴ cations/cm²", "family": "thinner and thicker dipole layers between amorphous silica and largely crystalline hafnia", "design": {"dopant": "Ge", "codopant": "Lu", "share": 50, "cations": 12}, "added_cations_1e14_per_cm2": {"Ge": 5.44, "Lu": 5.44}, "method": "Learned potentials made this structure. NEP89 quenched the two films, and PET-MAD relaxed them, and then, with every mass set to 25 u, melted the middle of the stack at 5000 K, held it at 3200 K for 4.5 ps, cooled it to 1400 K in 9 ps and then to 100 K, and relaxed it. r²SCAN at 500 eV (PAW, Γ point, dipole correction) then relaxed it for up to 12 steps, towards 0.12 eV/Å. Atoms tagged 0 stayed where the potentials put them, and those tagged 2 moved as one body. The undoped stacks' and crystalline oxides' values were calculated beforehand in the DFT code, with the same PAW files. A threshold shift is the vacuum step of a blank, which is the same stack with a layer of HfO₂, less this stack's. The blank's layer has as many cations as this one. What HSE06 adds to the blank is taken from a blank with eight. No cell was tested for whether bonds still join the silica to the hafnia.", "check_against_measurements": "At this dose the method failed its check. With La, Al and Y, mean shifts from the blank were 0.37 V off, where predicting no shift gives 0.29, though the three came out in the measured order. From the stack with no layer, which wasn't the check's zero, they were 0.20 V off. The measured values were interpolated or scaled from other doses, and the other elements and quantities are unchecked at this one. No measured shift was compared for Ge. No measured shift was compared for Lu.", "limits": "There is no silicon channel, gate metal or fixed charge, and the layer was put at the interface by hand. The potentials have no explicit long-range electrostatics. PET-MAD's energies favour large dipoles more than r²SCAN's do, so it probably exaggerates differences between layers. The slab's free faces can set its gap. The melt's height is fixed by an assumed volume for each oxide, which the added thickness mostly repeats.", "note": "This is one small glass. Its step scatters from glass to glass by 0.6 to 1.2 V, depending on the layer, so only the mean of many is a prediction. A state's shares are as the DFT code divides it among the atoms, and another division would give other shares.", "zero_of_the_shifts": "The blank only adds HfO₂ to HfO₂, which should shift nothing, yet its vacuum step lies 0.41 ± 0.05 V from that of the stack with no layer, for an unknown cause. So the zero of these shifts is unsure by about that much, and those from the blank were mostly more negative than the measured ones. This layer's mean shift is negative from the blank and positive from the stack with no layer, so the calculation doesn't show which way it moves a threshold.", "threshold_shift_of_all_cells_V": {"mean": -0.181, "standard_error": 0.082, "cells": 127, "mean_from_the_stack_with_no_layer": 0.219}, "r2SCAN": {"vacuum_step_hafnia_less_silica_eV": -1.319, "slab_gap_eV": 3.285, "highest_filled_state_shares": {"Si": 0.0, "O": 0.96, "Hf": 0.04, "Ge": 0.0, "Lu": 0.0}, "lowest_empty_state_shares": {"Si": 0.03, "O": 0.61, "Hf": 0.03, "Ge": 0.29, "Lu": 0.04}, "threshold_shift_V": -0.826, "largest_force_left_eV_per_angstrom": 0.098, "dopants": {"Ge": {"effective_coordination_number": 4.37, "oxygen_bond_angstrom": 1.793, "share_of_its_oxygens_on_Si": 0.27, "share_of_its_oxygens_on_Hf": 0.45}, "Lu": {"effective_coordination_number": 4.82, "oxygen_bond_angstrom": 2.184, "share_of_its_oxygens_on_Si": 0.53, "share_of_its_oxygens_on_Hf": 0.4}}, "Si_O_Si_bridges": 40, "oxygens_on_one_Si": 16, "O_O_bonds": 0}, "structure_from_the_learned_potentials": {"cell_angstrom": [10.5, 10.5, 30.0], "elements": "Si O O Si O O Si O O O O O O O O O O O Si Si O Si O O O O Si Si O O Si O O Si Si O Si O Si Si O O O O Si Si O O O O O O O Si Si O O O Si Si Si O O Si O O O Si O O O Si O Hf Hf O Hf O O O Hf O O Hf O O O O O O Hf Hf Hf O O O O Hf O Hf Hf O O Hf Hf O O Hf O Hf Hf O Hf O Hf O Hf O O O O O Hf O O Hf O O O Hf O O O O O O O O O O O Hf O Hf Ge O O O O O Lu O O Lu O O Ge Ge O O O Lu O O O Lu O Lu O O Ge O Ge O Ge O Lu", "tags": "110110010111001001101111011001000100010100000111100100100011011010001010111222122112212221121211222211121221122221121111221122121121211221221112111111111111111111111111111111111", "positions_angstrom": [[4.495, 7.156, 14.181], [3.354, 6.685, 9.615], [6.627, 9.704, 5.214], [6.533, 10.207, 11.381], [9.066, 6.537, 11.322], [6.718, 4.893, 7.408], [4.509, 2.993, 8.121], [5.867, 2.999, 9.063], [7.6, 8.615, 7.506], [8.59, 8.9, 15.138], [3.038, 7.858, 14.343], [5.392, 2.365, 13.517], [5.556, 5.339, 5.071], [1.045, 4.351, 5.732], [3.893, 9.798, 9.662], [8.348, 3.036, 8.072], [1.243, 9.675, 5.345], [7.684, 4.898, 9.837], [9.12, 5.774, 9.862], [0.204, 8.68, 6.122], [2.991, 8.383, 11.585], [6.66, 1.426, 13.592], [0.917, 8.128, 16.116], [9.405, 6.838, 8.687], [4.457, 6.346, 7.191], [7.192, 1.07, 12.031], [2.293, 7.2, 10.735], [7.862, 9.688, 6.291], [9.864, 2.401, 6.035], [10.325, 4.781, 9.688], [4.021, 10.445, 8.231], [7.293, 3.114, 5.623], [2.915, 6.08, 5.098], [0.412, 3.269, 9.621], [3.371, 5.82, 8.253], [4.822, 3.277, 6.542], [7.117, 3.914, 8.652], [4.999, 10.169, 11.898], [1.555, 5.878, 5.987], [3.547, 9.861, 11.235], [3.652, 4.265, 8.671], [3.831, 10.454, 5.11], [1.917, 5.953, 7.569], [3.85, 1.557, 8.32], [6.113, 4.17, 6.07], [1.515, 4.422, 12.019], [6.805, 7.511, 9.822], [1.946, 5.964, 11.725], [3.17, 1.934, 14.882], [1.891, 1.73, 5.964], [5.171, 9.845, 7.249], [1.643, 3.46, 10.704], [8.015, 0.734, 6.78], [0.844, 2.901, 6.468], [2.289, 8.867, 15.375], [9.223, 9.119, 5.613], [2.683, 10.059, 7.395], [0.941, 3.118, 8.081], [10.246, 8.204, 9.053], [7.524, 8.768, 9.151], [2.395, 0.167, 5.909], [2.434, 3.658, 13.116], [6.748, 10.108, 9.792], [8.362, 2.306, 6.601], [0.965, 7.837, 10.048], [4.749, 7.971, 5.192], [0.517, 7.113, 5.73], [4.431, 6.442, 5.576], [9.061, 9.107, 9.682], [0.293, 8.938, 7.729], [9.843, 2.286, 10.263], [5.069, 9.499, 5.65], [7.601, 10.362, 21.032], [3.979, 2.135, 20.607], [5.871, 2.691, 17.937], [3.73, 9.051, 23.11], [4.847, 7.303, 23.398], [6.212, 0.3, 24.871], [7.956, 5.931, 19.476], [3.728, 5.557, 23.11], [4.845, 0.302, 23.396], [4.908, 6.533, 12.768], [7.633, 3.945, 20.939], [7.511, 9.046, 24.499], [3.73, 2.054, 23.108], [4.414, 5.901, 15.226], [8.98, 5.549, 23.11], [6.256, 2.046, 22.912], [8.655, 0.296, 24.921], [8.997, 1.954, 19.89], [4.782, 5.675, 17.248], [2.262, 9.05, 24.503], [2.119, 4.106, 18.705], [3.406, 3.804, 24.922], [7.579, 8.684, 19.181], [9.239, 7.208, 17.273], [8.655, 3.794, 24.92], [4.845, 3.805, 23.396], [8.66, 7.298, 24.927], [7.507, 2.045, 24.497], [1.866, 1.29, 13.404], [7.916, 2.288, 14.122], [0.062, 1.729, 13.194], [2.259, 2.052, 24.498], [5.962, 9.214, 20.61], [0.963, 3.802, 24.872], [8.982, 9.046, 23.11], [3.092, 9.942, 18.651], [1.949, 0.677, 17.325], [10.099, 7.298, 23.402], [10.095, 3.797, 23.397], [1.01, 9.041, 22.919], [7.51, 5.547, 24.499], [10.353, 0.275, 21.346], [9.319, 9.566, 20.141], [3.411, 7.304, 24.929], [0.695, 2.032, 20.796], [0.33, 5.143, 18.862], [4.898, 3.873, 21.322], [2.444, 0.819, 20.056], [6.258, 9.044, 22.915], [6.218, 7.298, 24.872], [6.176, 5.334, 20.716], [2.29, 3.355, 20.627], [6.213, 3.801, 24.87], [2.259, 5.553, 24.502], [5.13, 3.814, 16.394], [1.006, 2.046, 22.914], [10.212, 3.722, 21.246], [7.457, 1.902, 21.116], [6.257, 5.548, 22.914], [3.867, 2.882, 18.728], [1.008, 5.546, 22.916], [0.536, 2.557, 18.726], [5.989, 1.933, 19.807], [3.406, 0.304, 24.921], [8.979, 2.045, 23.106], [7.927, 3.563, 17.839], [0.968, 7.297, 24.877], [0.964, 0.302, 24.872], [10.251, 10.116, 18.474], [9.13, 4.07, 19.478], [5.504, 7.278, 21.018], [10.096, 0.296, 23.397], [3.004, 1.937, 16.599], [10.447, 4.497, 12.564], [5.638, 8.249, 14.759], [1.764, 10.124, 14.539], [4.813, 0.262, 21.305], [2.231, 3.471, 16.784], [6.701, 6.468, 11.622], [10.06, 7.811, 20.27], [2.253, 8.403, 19.247], [0.713, 7.231, 18.608], [7.686, 6.948, 13.547], [2.546, 0.498, 11.733], [7.722, 7.18, 18.278], [9.122, 5.766, 13.018], [6.265, 7.135, 17.309], [4.47, 1.126, 17.125], [5.051, 9.543, 18.803], [8.359, 2.362, 16.126], [2.999, 5.828, 18.12], [5.645, 4.791, 18.829], [6.925, 1.157, 17.01], [5.634, 9.91, 16.565], [10.125, 1.446, 16.228], [4.198, 3.808, 14.319], [3.396, 9.152, 16.573], [7.864, 4.601, 12.607], [9.756, 7.656, 15.583], [6.583, 10.486, 14.422], [0.276, 1.09, 17.735], [10.027, 6.304, 14.5], [7.228, 8.668, 13.96], [7.202, 8.936, 12.191], [9.057, 2.675, 12.171]]}, "structure_after_r2SCAN": {"cell_angstrom": [10.5, 10.5, 30.0], "elements": "Si O O Si O O Si O O O O O O O O O O O Si Si O Si O O O O Si Si O O Si O O Si Si O Si O Si Si O O O O Si Si O O O O O O O Si Si O O O Si Si Si O O Si O O O Si O O O Si O Hf Hf O Hf O O O Hf O O Hf O O O O O O Hf Hf Hf O O O O Hf O Hf Hf O O Hf Hf O O Hf O Hf Hf O Hf O Hf O Hf O O O O O Hf O O Hf O O O Hf O O O O O O O O O O O Hf O Hf Ge O O O O O Lu O O Lu O O Ge Ge O O O Lu O O O Lu O Lu O O Ge O Ge O Ge O Lu", "tags": "110110010111001001101111011001000100010100000111100100100011011010001010111222122112212221121211222211121221122221121111221122121121211221221112111111111111111111111111111111111", "positions_angstrom": [[4.74, 6.896, 14.273], [3.396, 6.691, 9.602], [6.627, 9.704, 5.214], [6.638, 10.004, 11.408], [9.201, 6.437, 11.314], [6.718, 4.893, 7.408], [4.509, 2.993, 8.121], [5.863, 3.01, 9.066], [7.6, 8.615, 7.506], [8.829, 8.691, 15.164], [3.299, 7.632, 14.323], [5.568, 2.115, 13.501], [5.556, 5.339, 5.071], [1.045, 4.351, 5.732], [3.907, 9.833, 9.685], [8.348, 3.036, 8.072], [1.243, 9.675, 5.345], [7.738, 4.86, 9.836], [9.202, 5.696, 9.846], [0.204, 8.68, 6.122], [3.04, 8.337, 11.598], [6.841, 1.195, 13.606], [1.204, 7.872, 16.1], [9.504, 6.75, 8.663], [4.457, 6.346, 7.191], [7.371, 0.827, 12.055], [2.345, 7.158, 10.747], [7.862, 9.688, 6.291], [9.864, 2.401, 6.035], [10.373, 4.67, 9.738], [4.021, 10.445, 8.231], [7.293, 3.114, 5.623], [2.915, 6.08, 5.098], [0.513, 3.186, 9.644], [3.371, 5.82, 8.253], [4.822, 3.277, 6.542], [7.117, 3.914, 8.652], [5.114, 9.984, 11.93], [1.555, 5.878, 5.987], [3.634, 9.81, 11.278], [3.652, 4.265, 8.671], [3.831, 10.454, 5.11], [1.917, 5.953, 7.569], [3.85, 1.557, 8.32], [6.113, 4.17, 6.07], [1.704, 4.314, 12.002], [6.895, 7.383, 9.807], [2.044, 5.888, 11.707], [3.372, 1.889, 14.984], [1.891, 1.73, 5.964], [5.171, 9.845, 7.249], [1.794, 3.402, 10.653], [8.015, 0.734, 6.78], [0.844, 2.901, 6.468], [2.572, 8.628, 15.379], [9.223, 9.119, 5.613], [2.683, 10.059, 7.395], [0.941, 3.118, 8.081], [10.303, 8.142, 9.046], [7.566, 8.669, 9.146], [2.395, 0.167, 5.909], [2.656, 3.565, 13.077], [6.787, 9.976, 9.813], [8.362, 2.306, 6.601], [1.018, 7.794, 10.052], [4.749, 7.971, 5.192], [0.517, 7.113, 5.73], [4.431, 6.442, 5.576], [9.098, 9.001, 9.69], [0.293, 8.938, 7.729], [10.006, 2.139, 10.278], [5.069, 9.499, 5.65], [7.987, 9.923, 20.983], [4.406, 1.679, 20.527], [6.364, 2.304, 17.846], [4.147, 8.557, 23.063], [5.265, 6.809, 23.352], [6.63, -0.194, 24.824], [8.357, 5.505, 19.439], [4.146, 5.063, 23.063], [5.262, -0.192, 23.349], [5.121, 6.194, 12.884], [8.064, 3.482, 20.874], [7.928, 8.552, 24.452], [4.147, 1.56, 23.061], [4.618, 5.68, 15.355], [9.398, 5.055, 23.064], [6.674, 1.552, 22.866], [9.072, -0.198, 24.874], [9.382, 1.44, 19.851], [5.122, 5.289, 17.31], [2.68, 8.556, 24.456], [2.478, 3.838, 18.829], [3.823, 3.31, 24.876], [7.916, 8.327, 19.05], [9.573, 6.832, 17.179], [9.072, 3.3, 24.873], [5.262, 3.311, 23.349], [9.077, 6.804, 24.88], [7.925, 1.551, 24.45], [2.042, 1.155, 13.602], [8.086, 2.067, 14.14], [0.241, 1.614, 13.306], [2.677, 1.558, 24.451], [6.366, 8.765, 20.552], [1.381, 3.308, 24.825], [9.399, 8.552, 23.063], [3.438, 9.54, 18.6], [2.519, 0.529, 17.361], [10.516, 6.804, 23.355], [10.512, 3.303, 23.35], [1.428, 8.547, 22.872], [7.927, 5.053, 24.452], [10.762, -0.219, 21.284], [9.68, 9.329, 19.902], [3.829, 6.81, 24.882], [1.137, 1.538, 20.77], [0.692, 4.821, 18.895], [5.347, 3.381, 21.274], [2.836, 0.4, 20.06], [6.676, 8.55, 22.868], [6.635, 6.804, 24.826], [6.61, 4.876, 20.675], [2.747, 2.906, 20.648], [6.631, 3.307, 24.824], [2.677, 5.059, 24.455], [5.45, 3.478, 16.381], [1.424, 1.552, 22.868], [10.628, 3.232, 21.199], [7.822, 1.453, 21.056], [6.675, 5.054, 22.867], [4.214, 2.383, 18.599], [1.425, 5.052, 22.87], [0.908, 2.253, 18.745], [6.39, 1.504, 19.691], [3.823, -0.19, 24.874], [9.396, 1.551, 23.06], [8.384, 3.133, 17.753], [1.386, 6.803, 24.831], [1.381, -0.192, 24.825], [10.729, 9.894, 18.292], [9.568, 3.614, 19.439], [5.934, 6.816, 20.949], [10.513, -0.198, 23.35], [3.573, 1.875, 16.743], [10.638, 4.334, 12.552], [5.905, 7.98, 14.81], [2.033, 9.91, 14.598], [5.242, -0.179, 21.258], [2.624, 3.356, 16.905], [6.861, 6.319, 11.632], [10.366, 7.556, 19.963], [2.595, 8.041, 19.247], [1.12, 6.878, 18.45], [7.914, 6.751, 13.561], [2.71, 0.46, 11.883], [8.116, 6.768, 18.251], [9.333, 5.607, 12.971], [6.637, 6.656, 17.32], [5.044, 0.876, 16.859], [5.395, 9.189, 18.771], [8.844, 1.911, 16.044], [3.419, 5.537, 18.33], [6.041, 4.304, 18.812], [7.488, 0.701, 17.046], [6.073, 9.586, 16.594], [10.774, 1.321, 16.077], [4.436, 3.648, 14.279], [3.668, 8.838, 16.584], [8.077, 4.424, 12.596], [10.033, 7.446, 15.538], [6.829, 10.241, 14.417], [0.822, 0.872, 17.61], [10.333, 6.196, 14.364], [7.459, 8.453, 13.962], [7.295, 8.7, 12.185], [9.246, 2.503, 12.207]]}, "run_times": ["melt and quench of 2 cells with the learned potential PET-MAD, 64 runs (177 atoms): 4,263 to 6,006 s each on 4 vCPUs (AMD EPYC).", "r²SCAN relaxation, 127 runs (177 atoms): 154 to 1,325 s each on 16 vCPUs (AMD EPYC, Intel Xeon).", "HSE06 single point, 4 runs (177 atoms): 616 to 988 s each on 16 vCPUs (AMD EPYC, Intel Xeon).", "r²SCAN relaxation (177 atoms): 655 s on 16 vCPUs (Intel Xeon)."]}